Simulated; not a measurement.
{"material": "amorphous Zr₀.₈Ta₀.₂O₂.₁ on Si₃Ge", "family": "amorphous insulators on silicon, germanium and other cubic channels", "design": {"channel": "Si3Ge", "host": "Zr", "guest": "Ta", "share": 0.2, "nitrogen": 0}, "what": "one periodic stack of amorphous Zr₀.₈Ta₀.₂O₂.₁ and Si₃Ge(001), with two interfaces", "formula": "Ta8Zr32Ge24O100Si64", "method": "A stack is periodic, with two abrupt interfaces on Si₃Ge(001), and has no native oxide, interlayer, hydrogen or fixed charge. The insulator has just enough extra anions to take the electrons of the faces' cut bonds. The channel is an unstrained, ordered cell of eight atoms, and not a random alloy. The insulator was melted and quenched between the faces by the learned potential PET-MAD, with every mass set to 25 u, under restraints that keep the channel whole, its back bonds free of anions, the anions apart and the film unpolarised. Then r²SCAN relaxed it for up to about eight steps at one k-point, with the channel's inner planes held, and lined up the two sides by the potentials at their atoms. The insulator's edges are medians over 6 cells of the glass alone, which PET-MAD quenched and r²SCAN relaxed. They are from PBE0 with 1/ε∞ of exact exchange, in one snapshot of PET-MAD's zero-point and 300 K vibrations. The channel's edges are HSE06's at r²SCAN's lattice, with the valence edge raised as spin–orbit coupling raises r²SCAN's. The code is our DFT code, but for the channel's lattice and spin–orbit shift and the glass's ε∞, which are VASP's.", "check_against_measurements": {"summary": "This method failed its check, against internal photoemission from one group on 12 channels and photoemission from seven groups on silicon. Between channels, a change in the insulator's conduction edge over the channel's valence edge was 0.68 eV off (root mean square), where 0.5 was allowed and predicting no change gives 0.70. A change of insulator was 0.69 eV off for electrons, against 0.64, and 0.87 for holes, against 0.92. Without silica, both were about twice as far off as predicting no change. Against internal photoemission, the conduction edges of insulators other than silica lay 0.5 eV too low on silicon, on average, and 0.5 eV too high on germanium. Barriers for holes were 0.7 eV too high on average, and Al₂O₃'s and HfO₂'s on silicon 0.9 to 2.3 eV too high. Nine of the alloy channels weren't compared, SiGe among them. The channel's gap, which the barrier for electrons subtracts, is unchecked, as are the density, the permittivity and the bonds.", "properties": {}}, "caveats": ["The potential feels no long-range field, and it sets where the ions near the interface end up, and so the interface's dipole. Melting eight pairs again in r²SCAN moved their mean barriers by up to 0.7 eV, and the standard errors leave that out.", "A stack has a gap if r²SCAN gives it over 0.3 eV at its one k-point. The others are averaged in, and the mean is unsound if they are the majority.", "By our own rule, a cell is partly crystallised if its cations' strongest Bragg peak is over half a perfect crystal's. Glassy ones have 0.15 to 0.4 of it, and some lie between.", "The hybrid's gaps of these glasses can miss those of real films by about 2 eV either way. Silica's is 9.9 eV against a measured 8.9 (Afanas'ev and Stesmans, 2000)."], "against_photoemission": "This very pair wasn't compared. In the check's ZrO₂ on Si, the insulator's conduction edge over the channel's valence edge is 0.57 eV below the median of 3 series of measurements (whose values span 1.0 eV), and the barrier for holes is 0.30 eV above the median of 3 series of measurements (whose values span 0.6 eV). This design may miss by another amount.", "this_stack": {"electron_barrier_ev": null, "hole_barrier_ev": null, "r2scan_gap_at_one_k_point_ev": 1.159}, "mean_of_all_stacks": {"electron_barrier_ev": null, "hole_barrier_ev": null, "percent_with_a_gap": 100.0}, "partly_crystallised": false, "strongest_bragg_peak_of_the_cations": 0.161, "mean_atom_of_the_channel_faces": {"bonds_to_insulator_anions": 2.062, "bonds_to_insulator_cations": 0.125, "bonds_along_the_face": 0.0, "share_with_under_four_bonds": 0.0}, "largest_force_left_ev_angstrom": 0.373, "quench_ps": 13.8, "structure_from_learned_potential": {"lattice_angstrom": [[10.99, 0.0, 0.0], [0.0, 10.99, 0.0], [0.0, 0.0, 31.977]], "sites_fractional": [["Si", 0.9711, 0.9909, 0.4266], ["Si", 0.2675, 0.2547, 0.4311], ["Si", 0.032, 0.524, 0.4323], ["Si", 0.2398, 0.7388, 0.4306], ["Si", 0.4802, 0.9743, 0.4252], ["Si", 0.741, 0.2699, 0.4312], ["Si", 0.4673, 0.4638, 0.4288], ["Si", 0.7819, 0.7564, 0.4322], ["Ge", 0.1236, 0.3669, 0.3904], ["Si", 0.3782, 0.1246, 0.3862], ["Ge", 0.1214, 0.8761, 0.3886], ["Si", 0.3732, 0.6214, 0.389], ["Ge", 0.6114, 0.3685, 0.3833], ["Si", 0.8645, 0.1365, 0.3888], ["Ge", 0.6303, 0.8611, 0.3893], ["Si", 0.882, 0.6176, 0.3885], ["Si", 0.9969, 0.2497, 0.3451], ["Ge", 0.2483, 0.0006, 0.3441], ["Si", 0.998, 0.7485, 0.3444], ["Ge", 0.248, 0.4973, 0.3447], ["Si", 0.4947, 0.2435, 0.3411], ["Ge", 0.7482, 0.0001, 0.3449], ["Si", 0.499, 0.7436, 0.345], ["Ge", 0.7483, 0.4997, 0.3446], ["Si", 0.1236, 0.1264, 0.3007], ["Si", 0.3764, 0.3736, 0.3007], ["Si", 0.1236, 0.6264, 0.3007], ["Si", 0.3764, 0.8736, 0.3007], ["Si", 0.6236, 0.1264, 0.3007], ["Si", 0.8764, 0.3736, 0.3007], ["Si", 0.6236, 0.6264, 0.3007], ["Si", 0.8764, 0.8736, 0.3007], ["Si", 0.9986, 0.0014, 0.2587], ["Si", 0.2514, 0.2486, 0.2587], ["Si", 0.9986, 0.5014, 0.2587], ["Si", 0.2514, 0.7486, 0.2587], ["Si", 0.4986, 0.0014, 0.2587], ["Si", 0.7514, 0.2486, 0.2587], ["Si", 0.4986, 0.5014, 0.2587], ["Si", 0.7514, 0.7486, 0.2587], ["Ge", 0.1236, 0.3736, 0.2158], ["Si", 0.3764, 0.1264, 0.2158], ["Ge", 0.1236, 0.8736, 0.2158], ["Si", 0.3764, 0.6264, 0.2158], ["Ge", 0.6236, 0.3736, 0.2158], ["Si", 0.8764, 0.1264, 0.2158], ["Ge", 0.6236, 0.8736, 0.2158], ["Si", 0.8764, 0.6264, 0.2158], ["Si", 0.9986, 0.2486, 0.1718], ["Ge", 0.2514, 0.0014, 0.1718], ["Si", 0.9986, 0.7486, 0.1718], ["Ge", 0.2514, 0.5014, 0.1718], ["Si", 0.4986, 0.2486, 0.1718], ["Ge", 0.7514, 0.0014, 0.1718], ["Si", 0.4986, 0.7486, 0.1718], ["Ge", 0.7514, 0.5014, 0.1718], ["Si", 0.1236, 0.1264, 0.1289], ["Si", 0.3764, 0.3736, 0.1289], ["Si", 0.1236, 0.6264, 0.1289], ["Si", 0.3764, 0.8736, 0.1289], ["Si", 0.6236, 0.1264, 0.1289], ["Si", 0.8764, 0.3736, 0.1289], ["Si", 0.6236, 0.6264, 0.1289], ["Si", 0.8764, 0.8736, 0.1289], ["Si", 0.9997, 0.0013, 0.0858], ["Si", 0.254, 0.2455, 0.0883], ["Si", 0.9983, 0.5007, 0.086], ["Si", 0.2511, 0.7476, 0.0849], ["Si", 0.4993, 0.0006, 0.0862], ["Si", 0.7499, 0.2496, 0.0848], ["Si", 0.4957, 0.5026, 0.0866], ["Si", 0.7523, 0.7463, 0.0879], ["Ge", 0.121, 0.3625, 0.0469], ["Si", 0.3765, 0.1263, 0.0438], ["Ge", 0.1242, 0.8724, 0.0419], ["Si", 0.3742, 0.6227, 0.0411], ["Ge", 0.6174, 0.3759, 0.0432], ["Si", 0.8762, 0.1252, 0.0416], ["Ge", 0.6169, 0.8616, 0.0459], ["Si", 0.8762, 0.6284, 0.0434], ["Si", 0.0259, 0.2235, 0.0008], ["Ge", 0.241, 0.0153, 0.9969], ["Si", 0.9797, 0.7678, 0.9999], ["Ge", 0.2579, 0.4696, 0.0001], ["Si", 0.4737, 0.2698, 0.0009], ["Ge", 0.7659, 0.9663, 0.0037], ["Si", 0.512, 0.7313, 0.9981], ["Ge", 0.7268, 0.5242, 0.0002], ["O", 0.5351, 0.4408, 0.7364], ["Zr", 0.0326, 0.9018, 0.8565], ["O", 0.2346, 0.424, 0.8024], ["O", 0.9921, 0.1695, 0.64], ["O", 0.274, 0.6632, 0.783], ["O", 0.3274, 0.5617, 0.6969], ["Ta", 0.6442, 0.4628, 0.6111], ["Zr", 0.49, 0.676, 0.6803], ["O", 0.1679, 0.4364, 0.6539], ["O", 0.4408, 0.806, 0.963], ["O", 0.1349, 0.775, 0.7161], ["O", 0.6382, 0.9066, 0.7233], ["O", 0.7418, 0.3504, 0.6369], ["O", 0.546, 0.4979, 0.4706], ["O", 0.0909, 0.5649, 0.8732], ["O", 0.6931, 0.4248, 0.8276], ["Zr", 0.6758, 0.9256, 0.6], ["O", 0.1499, 0.3059, 0.8845], ["O", 0.7676, 0.2193, 0.9157], ["Zr", 0.9778, 0.8424, 0.7544], ["O", 0.1843, 0.5016, 0.9506], ["Ta", 0.6303, 0.1173, 0.9202], ["O", 0.5018, 0.5139, 0.6423], ["O", 0.8038, 0.3875, 0.454], ["Zr", 0.3814, 0.8794, 0.9064], ["O", 0.821, 0.0991, 0.7098], ["O", 0.1171, 0.9578, 0.7991], ["O", 0.7418, 0.5132, 0.7629], ["O", 0.0278, 0.9338, 0.547], ["O", 0.4803, 0.2867, 0.7955], ["O", 0.3495, 0.7909, 0.6639], ["O", 0.9895, 0.3074, 0.9619], ["O", 0.8985, 0.3491, 0.8748], ["O", 0.0919, 0.534, 0.7424], ["O", 0.2958, 0.9892, 0.9462], ["Zr", 0.1286, 0.0828, 0.5171], ["O", 0.0615, 0.0036, 0.7131], ["Ta", 0.3791, 0.8789, 0.4985], ["O", 0.0273, 0.6761, 0.6353], ["O", 0.7197, 0.042, 0.8679], ["O", 0.3644, 0.363, 0.4446], ["Zr", 0.2226, 0.9246, 0.6844], ["O", 0.9469, 0.4947, 0.8025], ["Zr", 0.3861, 0.1443, 0.7463], ["O", 0.5069, 0.0125, 0.5943], ["O", 0.5775, 0.2555, 0.8771], ["O", 0.7591, 0.3297, 0.7236], ["O", 0.0245, 0.441, 0.5775], ["O", 0.8042, 0.5663, 0.8773], ["Zr", 0.0199, 0.1364, 0.755], ["O", 0.8412, 0.8545, 0.6211], ["O", 0.2809, 0.2622, 0.6206], ["O", 0.5124, 0.2585, 0.6512], ["O", 0.1305, 0.6327, 0.4335], ["O", 0.2834, 0.9869, 0.5286], ["Zr", 0.9133, 0.4464, 0.7382], ["O", 0.4923, 0.0363, 0.8891], ["O", 0.2099, 0.1692, 0.7676], ["Zr", 0.6996, 0.0418, 0.7607], ["Zr", 0.0347, 0.4029, 0.9123], ["Zr", 0.1831, 0.2616, 0.8253], ["O", 0.3454, 0.8687, 0.8364], ["O", 0.5424, 0.2012, 0.9626], ["O", 0.0067, 0.2168, 0.813], ["Ta", 0.6458, 0.3533, 0.7707], ["O", 0.3127, 0.9352, 0.7466], ["O", 0.6933, 0.9949, 0.9546], ["Zr", 0.8842, 0.865, 0.5111], ["Zr", 0.8373, 0.6941, 0.6577], ["O", 0.2076, 0.1799, 0.4697], ["Zr", 0.3829, 0.5061, 0.7645], ["Zr", 0.3529, 0.3924, 0.6669], ["Zr", 0.9152, 0.004, 0.6618], ["O", 0.0775, 0.7516, 0.8065], ["O", 0.4539, 0.5355, 0.8185], ["O", 0.5914, 0.3977, 0.5606], ["Ta", 0.2528, 0.8392, 0.7908], ["O", 0.7352, 0.0667, 0.6355], ["Zr", 0.1173, 0.5697, 0.8064], ["O", 0.872, 0.8806, 0.4404], ["Zr", 0.3911, 0.8452, 0.6004], ["Zr", 0.7148, 0.4073, 0.8985], ["Zr", 0.0744, 0.8043, 0.5921], ["Zr", 0.693, 0.2132, 0.6774], ["Zr", 0.4003, 0.126, 0.6287], ["O", 0.5065, 0.0564, 0.7918], ["O", 0.6787, 0.8953, 0.7995], ["O", 0.3209, 0.1576, 0.8457], ["O", 0.4922, 0.6837, 0.7428], ["O", 0.8783, 0.8104, 0.8626], ["O", 0.104, 0.2061, 0.558], ["O", 0.6506, 0.6837, 0.8232], ["O", 0.3422, 0.319, 0.7212], ["O", 0.5009, 0.9916, 0.4761], ["O", 0.6793, 0.6766, 0.6917], ["O", 0.3538, 0.0794, 0.6879], ["O", 0.4647, 0.8048, 0.5406], ["O", 0.8917, 0.9961, 0.7778], ["O", 0.345, 0.682, 0.8976], ["Ta", 0.9534, 0.5334, 0.5364], ["O", 0.9763, 0.0596, 0.8755], ["O", 0.7843, 0.7221, 0.4817], ["O", 0.8852, 0.8346, 0.6997], ["O", 0.0145, 0.4987, 0.4834], ["O", 0.8474, 0.7166, 0.7755], ["O", 0.9907, 0.0257, 0.4765], ["O", 0.7463, 0.596, 0.6097], ["O", 0.878, 0.8636, 0.9834], ["O", 0.7342, 0.2021, 0.7988], ["O", 0.5559, 0.7992, 0.8883], ["O", 0.2582, 0.7601, 0.4821], ["O", 0.6544, 0.2291, 0.4718], ["Zr", 0.7055, 0.8592, 0.8585], ["O", 0.0482, 0.7071, 0.9608], ["O", 0.3724, 0.3632, 0.9827], ["Zr", 0.1708, 0.6646, 0.9167], ["O", 0.7489, 0.926, 0.5421], ["O", 0.6185, 0.6383, 0.9826], ["Zr", 0.6638, 0.3941, 0.5001], ["O", 0.9987, 0.293, 0.7277], ["O", 0.3726, 0.869, 0.4328], ["O", 0.1217, 0.1219, 0.9855], ["O", 0.5611, 0.5, 0.9049], ["O", 0.9257, 0.5542, 0.6885], ["O", 0.1642, 0.8393, 0.8938], ["Zr", 0.5031, 0.624, 0.8687], ["Ta", 0.793, 0.5763, 0.8198], ["Ta", 0.4857, 0.1581, 0.8393], ["O", 0.7813, 0.4588, 0.9541], ["O", 0.5842, 0.1777, 0.7288], ["O", 0.5602, 0.7908, 0.6249], ["Zr", 0.0924, 0.2926, 0.6133], ["O", 0.8002, 0.4755, 0.5341], ["O", 0.0741, 0.9181, 0.6412], ["Zr", 0.1251, 0.5992, 0.6853], ["Zr", 0.6632, 0.7526, 0.7542], ["Zr", 0.8568, 0.1778, 0.8542], ["O", 0.9592, 0.7061, 0.5452], ["O", 0.2402, 0.7528, 0.5834], ["O", 0.2834, 0.9817, 0.6218]]}, "structure_after_r2scan": {"lattice_angstrom": [[10.99, 0.0, 0.0], [0.0, 10.99, 0.0], [0.0, 0.0, 31.977]], "sites_fractional": [["Si", 0.9776, 0.9947, 0.4253], ["Si", 0.2729, 0.2604, 0.4301], ["Si", 0.0381, 0.529, 0.4308], ["Si", 0.2461, 0.743, 0.4309], ["Si", 0.4832, 0.9777, 0.4234], ["Si", 0.7468, 0.276, 0.4313], ["Si", 0.4726, 0.4676, 0.4291], ["Si", 0.7856, 0.7631, 0.4319], ["Ge", 0.1266, 0.37, 0.3901], ["Si", 0.3812, 0.1286, 0.3857], ["Ge", 0.1261, 0.8781, 0.3885], ["Si", 0.3778, 0.6244, 0.3897], ["Ge", 0.6142, 0.3704, 0.3838], ["Si", 0.8698, 0.141, 0.3891], ["Ge", 0.6331, 0.8642, 0.3889], ["Si", 0.8839, 0.6207, 0.3893], ["Si", 0.9999, 0.2526, 0.3444], ["Ge", 0.2513, 0.003, 0.3435], ["Si", 0.9998, 0.7503, 0.3443], ["Ge", 0.252, 0.5005, 0.3446], ["Si", 0.4977, 0.2467, 0.3407], ["Ge", 0.7521, 0.0033, 0.3448], ["Si", 0.5006, 0.7454, 0.3447], ["Ge", 0.751, 0.5021, 0.3445], ["Si", 0.1236, 0.1264, 0.3007], ["Si", 0.3764, 0.3736, 0.3007], ["Si", 0.1236, 0.6264, 0.3007], ["Si", 0.3764, 0.8736, 0.3007], ["Si", 0.6236, 0.1264, 0.3007], ["Si", 0.8764, 0.3736, 0.3007], ["Si", 0.6236, 0.6264, 0.3007], ["Si", 0.8764, 0.8736, 0.3007], ["Si", 0.9986, 0.0014, 0.2587], ["Si", 0.2514, 0.2486, 0.2587], ["Si", 0.9986, 0.5014, 0.2587], ["Si", 0.2514, 0.7486, 0.2587], ["Si", 0.4986, 0.0014, 0.2587], ["Si", 0.7514, 0.2486, 0.2587], ["Si", 0.4986, 0.5014, 0.2587], ["Si", 0.7514, 0.7486, 0.2587], ["Ge", 0.1236, 0.3736, 0.2158], ["Si", 0.3764, 0.1264, 0.2158], ["Ge", 0.1236, 0.8736, 0.2158], ["Si", 0.3764, 0.6264, 0.2158], ["Ge", 0.6236, 0.3736, 0.2158], ["Si", 0.8764, 0.1264, 0.2158], ["Ge", 0.6236, 0.8736, 0.2158], ["Si", 0.8764, 0.6264, 0.2158], ["Si", 0.9986, 0.2486, 0.1718], ["Ge", 0.2514, 0.0014, 0.1718], ["Si", 0.9986, 0.7486, 0.1718], ["Ge", 0.2514, 0.5014, 0.1718], ["Si", 0.4986, 0.2486, 0.1718], ["Ge", 0.7514, 0.0014, 0.1718], ["Si", 0.4986, 0.7486, 0.1718], ["Ge", 0.7514, 0.5014, 0.1718], ["Si", 0.1236, 0.1264, 0.1289], ["Si", 0.3764, 0.3736, 0.1289], ["Si", 0.1236, 0.6264, 0.1289], ["Si", 0.3764, 0.8736, 0.1289], ["Si", 0.6236, 0.1264, 0.1289], ["Si", 0.8764, 0.3736, 0.1289], ["Si", 0.6236, 0.6264, 0.1289], ["Si", 0.8764, 0.8736, 0.1289], ["Si", 0.9986, 0.0033, 0.0857], ["Si", 0.2538, 0.2459, 0.088], ["Si", 0.9995, 0.5004, 0.0862], ["Si", 0.2506, 0.749, 0.0852], ["Si", 0.5004, 0.0008, 0.0863], ["Si", 0.7514, 0.2485, 0.0854], ["Si", 0.4937, 0.5053, 0.0874], ["Si", 0.7542, 0.7466, 0.0876], ["Ge", 0.1236, 0.3664, 0.046], ["Si", 0.3771, 0.1252, 0.0433], ["Ge", 0.1233, 0.8744, 0.0427], ["Si", 0.3761, 0.6294, 0.0404], ["Ge", 0.6185, 0.3777, 0.0464], ["Si", 0.8793, 0.1296, 0.0399], ["Ge", 0.6241, 0.868, 0.0454], ["Si", 0.8805, 0.6291, 0.043], ["Si", 0.0316, 0.2274, 0.9994], ["Ge", 0.2383, 0.0141, 0.9978], ["Si", 0.9838, 0.7694, 0.9995], ["Ge", 0.2631, 0.4746, 0.0006], ["Si", 0.4757, 0.2759, 0.0045], ["Ge", 0.7727, 0.97, 0.0016], ["Si", 0.5231, 0.7347, 0.9993], ["Ge", 0.7274, 0.5226, 0.004], ["O", 0.5573, 0.4592, 0.7345], ["Zr", 0.0324, 0.8944, 0.8482], ["O", 0.2544, 0.4271, 0.802], ["O", 0.0161, 0.1845, 0.6424], ["O", 0.303, 0.6706, 0.7892], ["O", 0.3418, 0.5791, 0.6981], ["Ta", 0.6492, 0.453, 0.6152], ["Zr", 0.5137, 0.695, 0.68], ["O", 0.1863, 0.4538, 0.6526], ["O", 0.4711, 0.8167, 0.9619], ["O", 0.1566, 0.7859, 0.7118], ["O", 0.6649, 0.9017, 0.7218], ["O", 0.7711, 0.3603, 0.6401], ["O", 0.5505, 0.5029, 0.4713], ["O", 0.1177, 0.5627, 0.8721], ["O", 0.7301, 0.4402, 0.8312], ["Zr", 0.6976, 0.9438, 0.5989], ["O", 0.1745, 0.2916, 0.8826], ["O", 0.7733, 0.2187, 0.9115], ["Zr", 0.9985, 0.8497, 0.7468], ["O", 0.1956, 0.5038, 0.9494], ["Ta", 0.6275, 0.131, 0.922], ["O", 0.5098, 0.5374, 0.6419], ["O", 0.8092, 0.3975, 0.4522], ["Zr", 0.4047, 0.8895, 0.9082], ["O", 0.8511, 0.1166, 0.7112], ["O", 0.1499, 0.9726, 0.8054], ["O", 0.7546, 0.5487, 0.768], ["O", 0.0393, 0.9433, 0.5465], ["O", 0.5097, 0.2916, 0.7905], ["O", 0.3749, 0.8123, 0.6639], ["O", 0.0012, 0.3121, 0.9597], ["O", 0.9199, 0.3413, 0.8752], ["O", 0.1074, 0.5506, 0.7429], ["O", 0.2844, 0.9617, 0.9476], ["Zr", 0.1383, 0.0906, 0.5166], ["O", 0.0809, 0.0152, 0.7117], ["Ta", 0.3876, 0.8849, 0.498], ["O", 0.0404, 0.6856, 0.6334], ["O", 0.682, 0.0618, 0.8613], ["O", 0.3683, 0.3686, 0.4447], ["Zr", 0.2451, 0.9419, 0.6832], ["O", 0.9662, 0.5136, 0.8045], ["Zr", 0.403, 0.1593, 0.749], ["O", 0.531, 0.0333, 0.5972], ["O", 0.5824, 0.2762, 0.8771], ["O", 0.7678, 0.3464, 0.7322], ["O", 0.0397, 0.4484, 0.5761], ["O", 0.844, 0.5622, 0.8844], ["Zr", 0.0278, 0.15, 0.7529], ["O", 0.8618, 0.8622, 0.617], ["O", 0.3022, 0.2767, 0.6227], ["O", 0.5392, 0.3001, 0.6463], ["O", 0.1349, 0.639, 0.4346], ["O", 0.292, 0.9948, 0.527], ["Zr", 0.922, 0.4739, 0.7408], ["O", 0.4826, 0.0626, 0.8933], ["O", 0.2154, 0.1821, 0.762], ["Zr", 0.7115, 0.0394, 0.7557], ["Zr", 0.0625, 0.3973, 0.9096], ["Zr", 0.2072, 0.257, 0.8225], ["O", 0.3701, 0.8778, 0.8384], ["O", 0.5529, 0.2147, 0.9659], ["O", 0.0226, 0.2011, 0.8155], ["Ta", 0.6578, 0.3894, 0.777], ["O", 0.3302, 0.9451, 0.7475], ["O", 0.7004, 0.0027, 0.9511], ["Zr", 0.8957, 0.8732, 0.5093], ["Zr", 0.8493, 0.7008, 0.6533], ["O", 0.2123, 0.1879, 0.4693], ["Zr", 0.4022, 0.5166, 0.7616], ["Zr", 0.3709, 0.414, 0.6665], ["Zr", 0.9404, 0.0152, 0.6593], ["O", 0.0999, 0.7629, 0.8001], ["O", 0.5024, 0.5285, 0.8127], ["O", 0.6126, 0.3976, 0.5624], ["Ta", 0.2753, 0.8524, 0.7929], ["O", 0.7643, 0.0791, 0.6365], ["Zr", 0.1431, 0.5772, 0.8061], ["O", 0.8764, 0.8869, 0.4392], ["Zr", 0.4127, 0.8656, 0.6005], ["Zr", 0.7323, 0.4137, 0.8997], ["Zr", 0.0885, 0.8138, 0.5901], ["Zr", 0.7257, 0.2261, 0.6801], ["Zr", 0.427, 0.1464, 0.6328], ["O", 0.5357, 0.0597, 0.7854], ["O", 0.704, 0.8998, 0.7992], ["O", 0.3602, 0.161, 0.8281], ["O", 0.5109, 0.6961, 0.7428], ["O", 0.8885, 0.7721, 0.8512], ["O", 0.1229, 0.2114, 0.5594], ["O", 0.6753, 0.6945, 0.827], ["O", 0.3644, 0.3387, 0.7216], ["O", 0.506, 0.9975, 0.4741], ["O", 0.7009, 0.6834, 0.6922], ["O", 0.3652, 0.0996, 0.69], ["O", 0.4786, 0.8212, 0.5412], ["O", 0.9152, 0.9967, 0.7758], ["O", 0.3584, 0.6971, 0.8971], ["Ta", 0.9687, 0.5397, 0.5344], ["O", 0.9118, 0.0144, 0.87], ["O", 0.789, 0.7324, 0.4818], ["O", 0.905, 0.8482, 0.6938], ["O", 0.0248, 0.4952, 0.4818], ["O", 0.8754, 0.7299, 0.7695], ["O", 0.0012, 0.0269, 0.4755], ["O", 0.7483, 0.5915, 0.6126], ["O", 0.8821, 0.8642, 0.9813], ["O", 0.729, 0.2113, 0.8024], ["O", 0.5769, 0.817, 0.8849], ["O", 0.2676, 0.7637, 0.4827], ["O", 0.6669, 0.2381, 0.4736], ["Zr", 0.7305, 0.8765, 0.8583], ["O", 0.0601, 0.7105, 0.9615], ["O", 0.3773, 0.3678, 0.9838], ["Zr", 0.1831, 0.6719, 0.9168], ["O", 0.7657, 0.9434, 0.5408], ["O", 0.6234, 0.6356, 0.9842], ["Zr", 0.6759, 0.4053, 0.5001], ["O", 0.004, 0.3175, 0.7339], ["O", 0.3752, 0.874, 0.4324], ["O", 0.1243, 0.1231, 0.9833], ["O", 0.5861, 0.5278, 0.8996], ["O", 0.941, 0.57, 0.6885], ["O", 0.1472, 0.8324, 0.8878], ["Zr", 0.515, 0.6398, 0.8634], ["Ta", 0.8281, 0.6022, 0.8285], ["Ta", 0.5336, 0.1602, 0.8357], ["O", 0.7695, 0.4445, 0.9584], ["O", 0.5971, 0.1583, 0.7168], ["O", 0.5846, 0.8102, 0.6247], ["Zr", 0.1133, 0.3051, 0.6125], ["O", 0.8128, 0.4919, 0.5324], ["O", 0.0973, 0.9323, 0.6384], ["Zr", 0.1378, 0.6105, 0.684], ["Zr", 0.6881, 0.7469, 0.7563], ["Zr", 0.8576, 0.1819, 0.851], ["O", 0.9775, 0.713, 0.5424], ["O", 0.2586, 0.7741, 0.5854], ["O", 0.3094, 0.0051, 0.6225]]}, "definitions": "The barrier for holes is the channel's valence edge less the insulator's, and that for electrons is the insulator's conduction edge less the channel's. By our own rule, the glass's valence edge passes over one filled level for every 20 anions, which in oxides usually puts it 0.2 to 0.7 eV under the highest, and with nitrogen can put it further. Its conduction edge passes over up to as many empty levels that are spread over fewer than ten atoms.", "notes_on_the_results": {"why_null": "On silicon, melts by this potential put the conduction edges of Al₂O₃, AlN and ZrO₂ 0.9 to 1.7 eV below those from internal photoemission. Si₃Ge wasn't compared, but its faces are mostly silicon, so its barriers are left null too where the cations are mostly Al or mostly Zr."}, "run_times": ["r²SCAN and HSE06 on the channel's crystal in our DFT code (8 atoms): 120 s on 16 vCPUs (Intel Xeon).", "melt, quench and vibrations of the glass with PET-MAD, 6 runs (93 atoms): 1,764 to 1,951 s each on 4 vCPUs (AMD EPYC).", "r²SCAN relaxation of the glass in our DFT code, 6 runs (93 atoms): 109 to 373 s each on 16 vCPUs (AMD EPYC, Intel Xeon).", "levels of the glass in our DFT code, once with HSE06 and twice with dielectric-dependent PBE0, 6 runs (93 atoms): 173 to 375 s each on 16 vCPUs (AMD EPYC).", "melt and quench of the insulator on the channel with PET-MAD, 10 runs (228 atoms): 988 to 1,588 s each on 16 vCPUs (AMD EPYC, Intel Xeon).", "r²SCAN relaxation of the stack in our DFT code, 10 runs (228 atoms): 151 to 380 s each on 16 vCPUs (AMD EPYC, Intel Xeon)."]}